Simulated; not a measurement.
{"formula": "CoRh2Ir", "space_group": "Cm", "property": "orbital make-up of the electronic states", "method": {"name": "r²SCAN, with Löwdin's projections of the states", "program": "our DFT code", "known_error": "In our tests on 61 crystals, our DFT code and VASP agreed within 0.05 eV on a centre and 1 point on a share nine times in ten, but another choice of orbitals often changes a share by 10 to 60% of itself, and typically moves a centre by 0.1 eV, or by 0.3 for an early metal's d and 0.7 for a metal's p."}, "notes": ["Our DFT code projects the states on free atoms' orbitals, made orthogonal by Löwdin's method, and our own script averages over energy, so counts and shares are approximate.", "A shell's centre is the mean energy of the middle 80% of its filled states, over all its element's atoms, and its marks are the means around their 10% and 90% points. Its count includes its share of the bonds, so a formally empty shell has one too.", "Energies are from the Fermi level, and states are counted down to −12 eV. A shell may have gaps between its marks, so its centre is a mean and needn't be a level. Weight in a distant band can pull a mark far out, and the centre too.", "Densities of states are of both spins, and are converged to about 5%, except beside narrow peaks and in dips. Those at the Fermi level are averaged over about 0.1 eV, so beside a steep edge they take in its tail.", "The rest of the states lies in shells that aren't named, such as most elements' outer s, or in no orbital, as between the atoms. Most metals' empty p shells aren't projected on, so their neighbours' counts and shares take in part of that weight.", "These states are calculated without spin–orbit coupling, which would split Ir 5d.", "The remaining notes are on the crystal's structure and ground state.", "r²SCAN puts the magnetic metals Cr, Fe and Co too low in energy beside many of their compounds, so one that has been made can seem unstable, most of all where that element is among its competing phases.", "r²SCAN can give a metal moments that are too large, or that the real one lacks, and can choose the wrong order."], "structure": {"cell": {"a": 8.777, "b": 2.672, "c": 4.608, "beta": 100.39}, "sites": [["Co", "2a", 0, 0, 0], ["Rh", "2a", 0.2514, 0, 0.7575], ["Rh", "2a", 0.4973, 0, 0.4962], ["Ir", "2a", 0.7467, 0, 0.25]], "relaxed_in": "r²SCAN", "starting_structure": "a calculated one from the Alexandria database"}, "values": {"filled_shells": {"Co 3d": {"electrons_per_atom": 7.6, "centre_eV": -2.74, "lower_mark_eV": -5.0, "upper_mark_eV": -0.6}, "Rh 4d": {"electrons_per_atom": 8.2, "centre_eV": -3.17, "lower_mark_eV": -5.8, "upper_mark_eV": -0.8}, "Ir 5d": {"electrons_per_atom": 7.8, "centre_eV": -3.71, "lower_mark_eV": -6.1, "upper_mark_eV": -0.9}}, "states_at_the_fermi_level_per_eV_per_atom": 0.98, "mean_states_per_eV_per_atom_in_ranges_from_the_fermi_level": {"−1.5 to 0 eV": 1.24, "−0.3 to 0 eV": 1.01, "0 to 0.3 eV": 0.98, "0 to 1.5 eV": 1.08}, "shares_at_the_fermi_level_percent": {"Rh 4d": 42, "Co 3d": 30, "Ir 5d": 21, "the rest": 6}, "states_at_the_fermi_level_per_eV_per_atom_of_its_element": {"Co 3d": 1.18, "Rh 4d": 0.83, "Ir 5d": 0.82}}, "ground_state": {"method": "r²SCAN", "program": "our DFT code", "energy_above_hull_meV_per_atom": 41, "magnetic_order": "antiferromagnetic"}, "notes_on_the_results": {"notes": ["Within 1.5 eV of the Fermi level the density of states, per eV and atom and averaged over about 0.1 eV, is highest (1.45) at the lower end of that range. Within 1.5 eV of the Fermi level it is lowest (0.35) at the upper end of that range."]}, "run_times": {"this_property": ["Our DFT code, r²SCAN single point with density of states (16 atoms, 208 k-points, 1,536-point k-mesh for the density of states, spin-polarised): 4.1 min on 16 vCPUs (Intel Xeon)."]}}